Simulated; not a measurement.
{"formula": "ErRhSn", "space_group": "P-62m", "property": "orbital make-up of the electronic states", "method": {"name": "r²SCAN, with Löwdin's projections of the states", "program": "our DFT code", "known_error": "In our tests on 61 crystals, our DFT code and VASP agreed within 0.05 eV on a centre and 1 point on a share nine times in ten, but another choice of orbitals often changes a share by 10 to 60% of itself, and typically moves a centre by 0.1 eV, or by 0.3 for an early metal's d and 0.7 for a metal's p."}, "notes": ["Our DFT code projects the states on free atoms' orbitals, made orthogonal by Löwdin's method, and our own script averages over energy, so counts and shares are approximate.", "A shell's centre is the mean energy of the middle 80% of its filled states, over all its element's atoms, and its marks are the means around their 10% and 90% points. Its count includes its share of the bonds, so a formally empty shell has one too.", "Energies are from the Fermi level, and states are counted down to −12 eV, or −17 for Er 5d, Sn 5s and Sn 5p. A shell may have gaps between its marks, so its centre is a mean and needn't be a level. Weight in a distant band can pull a mark far out, and the centre too.", "Densities of states are of both spins, and are converged to about 5%, except beside narrow peaks and in dips. Those at the Fermi level are averaged over about 0.1 eV, so beside a steep edge they take in its tail.", "The rest of the states lies in shells that aren't named, such as most elements' outer s, or in no orbital, as between the atoms. Most metals' empty p shells aren't projected on, so their neighbours' counts and shares take in part of that weight.", "The d shell of Er is wide enough to take in part of the neighbours' states, so its weight in the filled states and at the Fermi level can be too high.", "These states are calculated without spin–orbit coupling, which would split Sn 5p.", "The remaining notes are on the crystal's structure and ground state.", "Er is calculated as trivalent, with its 4f electrons held in the core, so their moment and levels are left out. Its PAW file is pslibrary's, regenerated with an added f projector that was set by agreement with VASP.", "The ground state's values with spin–orbit coupling are our DFT code's without it, plus the changes that VASP finds in r²SCAN, since our DFT code can't add it with our PAW files that hold 4f electrons in the core."], "caution": "The crystal's structure or ground state is in some doubt; see the notes after the results.", "structure": {"cell": {"a": 7.556, "c": 3.713}, "sites": [["Er", "3f", 0.4034, 0, 0], ["Rh", "1a", 0, 0, 0], ["Rh", "2d", "1/3", "2/3", 0.5], ["Sn", "3g", 0.7347, 0, 0.5]], "relaxed_in": "r²SCAN", "starting_structure": "a measured one from the Crystallography Open Database"}, "values": {"filled_shells": {"Er 5d": {"electrons_per_atom": 2.1, "centre_eV": -2.45, "lower_mark_eV": -6.3, "upper_mark_eV": -0.4}, "Rh 4d": {"electrons_per_atom": 8.4, "centre_eV": -2.31, "lower_mark_eV": -3.7, "upper_mark_eV": -1.0}, "Sn 5s": {"electrons_per_atom": 1.3, "centre_eV": -7.84, "lower_mark_eV": -9.3, "upper_mark_eV": -3.9}, "Sn 5p": {"electrons_per_atom": 2.8, "centre_eV": -2.87, "lower_mark_eV": -5.2, "upper_mark_eV": -0.4}}, "states_at_the_fermi_level_per_eV_per_atom": 0.53, "mean_states_per_eV_per_atom_in_ranges_from_the_fermi_level": {"−1.5 to 0 eV": 0.7, "−0.3 to 0 eV": 0.67, "0 to 0.3 eV": 0.41, "0 to 1.5 eV": 0.32}, "shares_at_the_fermi_level_percent": {"Sn 5p": 32, "Er 5d": 30, "Rh 4d": 30, "Sn 5s": 1, "the rest": 7}, "states_at_the_fermi_level_per_eV_per_atom_of_its_element": {"Er 5d": 0.48, "Rh 4d": 0.48, "Sn 5s": 0.015, "Sn 5p": 0.52}}, "ground_state": {"method": "r²SCAN", "program": "our DFT code", "energy_above_hull_meV_per_atom": 0, "magnetic_order_without_4f_moments": "none"}, "notes_on_the_results": {"notes": ["Within 1.5 eV of the Fermi level the density of states, per eV and atom and averaged over about 0.1 eV, is highest (0.83) at −1.10 eV. Within 1.5 eV of the Fermi level it is lowest (0.26) at +1.25 eV.", "The remaining notes are on the crystal's structure and ground state.", "Learned potentials relaxed some other structures of this formula and put them higher, and DFT didn't calculate them, so one may still be lower."]}, "run_times": {"this_property": ["Our DFT code, r²SCAN single point with density of states (9 atoms, 360 k-points, 1,800-point k-mesh for the density of states): 26 s on 16 vCPUs (AMD EPYC)."]}}